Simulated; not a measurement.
{"formula": "Sc5CoGa2", "space_group": "Pbam", "property": "magnetic ground state among collinear orders", "method": {"name": "r²SCAN", "program": "dft", "known_error": "On metals of V to Ni other than oxides and halides in our tests, it told rightly whether a magnet has a net moment or is an antiferromagnet in 82 of 96, made strong magnets' net moments 14% too large on average, and gave moments to 13 of 22 that have no magnetic order. Its competing phases and elements may have used any of our builds. Put on one zero, their energies agreed within 0.13 meV per atom in nine of ten, but about one magnetic run in fifty ended in another state."}, "notes": ["The moments are spins alone, and a site's is that within a sphere whose radius is about 0.4 of its atom's shortest bond.", "A label such as Sc1 counts that element's sites, in the structure's order.", "r²SCAN puts the magnetic metals Cr, Fe and Co too low in energy beside many of their compounds, so one that has been made can seem unstable, most of all where that element is among its competing phases.", "Plain r²SCAN's moments in the antiferromagnetic metals that we tested were about right where the measured ones are large, but 1 to 2 μB too high where those are about 2 μB or less. Plain r²SCAN also gives moments, small or large, to many metals that have no magnetic order."], "caution": "Some of these results are doubtful; see the notes after them.", "values": {"magnetic_order": "antiferromagnetic", "kind_of_order_is_decided_in_this_method": false, "net_moment_μB_per_formula_unit": 0.0, "site_moments_μB": {"Sc1": [0.13, -0.13], "Sc2": [0.12, -0.12], "Sc3": [0.19, -0.19], "Co": [1.34, -1.34], "Ga": [0.05, -0.05]}, "list_of_orders": [{"order": "the ground state's order (spins opposed in none of the Co–Co pairs at 4.49 Å, none at 6.08 Å and all at 6.47 Å)", "energy_meV_per_magnetic_atom": -2.5}, {"order": "spins opposed in none of the Co–Co pairs at 4.49 Å, none at 6.08 Å and half at 6.47 Å", "energy_meV_per_magnetic_atom": -0.1}, {"order": "parallel spins on Co", "energy_meV_per_magnetic_atom": 0}, {"order": "spins opposed in none of the Co–Co pairs at 4.49 Å, all at 6.08 Å and half at 6.47 Å", "energy_meV_per_magnetic_atom": 1.6}, {"order": "spins opposed in all of the Co–Co pairs at 4.49 Å, none at 6.08 Å and none at 6.47 Å", "energy_meV_per_magnetic_atom": 77}]}, "structure": {"cell": {"a": 6.08, "b": 11.428, "c": 4.486}, "sites": [["Sc", "2a", 0, 0, 0], ["Sc", "4g", 0.1218, 0.2814, 0], ["Sc", "4h", 0.1727, 0.5955, 0.5], ["Co", "2c", 0, 0.5, 0], ["Ga", "4h", 0.1302, 0.8498, 0.5]], "relaxed_in": "r²SCAN", "starting_structure": "a calculated one from the Alexandria database"}, "ground_state": {"method": "r²SCAN", "program": "dft", "energy_above_hull_meV_per_atom": 58}, "notes_on_the_results": {"notes": ["By their coarse meshes of k-points, the list's energies can be several meV off.", "The magnetic order is undecided, since the lowest states are too close to rank with confidence. The values are for one of them. Spins are parallel out to 6.08 Å, and opposed in all of the Co–Co pairs at 6.47 Å and in none at 7.56 Å. The spins form alternating (010) layers, 5.7 Å apart.", "This is the lowest state found from ten collinear starts. The list's distances and energies, per Co, are from rougher runs with fewer k-points, on the structure relaxed from parallel spins. With the full k-points, and relaxed only where that promised a gain, this state lies 3.3 meV per Co below the state whose large Co spins are parallel. Relaxing this order promised next to no gain, so its structure is the one to which the parallel start relaxed. The list leaves out further states, from +48 up."]}}